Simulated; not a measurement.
{"fragment": "MoO2(acac)2", "formula": "MoC10H14O6", "covered_by": "NH*, 8 in the cell, or 4.6 a nm²", "abbreviations": {"acac": "acetylacetonate, C5H7O2"}, "face": "Mo(110)", "about": "Part of a network of reactions for the thermal atomic layer deposition of Mo on itself. The slab was cut from the crystal at rev-vdW-DF2's lattice (a = 3.149 Å), and is 6.7 Å thick, with its lowest 50% of atoms held. In rev-vdW-DF2's tests of this slab with Cl, CO and an adatom, a finer k-mesh than the energies' moved an energy of adsorption by up to 0.03 eV (1.5%), a wider cell (where the site was the same) by 0.02 eV (0.8%), and more held layers by 0.02 eV (0.9%), where the percentages are of those energies' mean size. ", "method": "Plane-wave PAW DFT in our DFT code. rev-vdW-DF2 made the structures and vibrations, from starts that learned potentials proposed, and r²SCAN+rVV10, optB88-vdW and RPBE are single points on those structures. optB88-vdW is close kin to rev-vdW-DF2, so their agreement shows little. RPBE has no dispersion, so it binds large fragments too weakly, to the slab and to each other. A star marks what is adsorbed. Energies are electronic, with no zero-point energy unless they say so. PET-MAD ran with D3 dispersion. The slab is Mo100, with its lowest 50 atoms held, in a cell of 1.75 nm² by 25 Å, with a dipole correction. Its k-mesh is 2×2 shifted for structures and 3×3 for energies, which are extrapolated from a Gaussian smearing of 0.2 eV. Each energy had a search for lower electronic states. rev-vdW-DF2's also tested for a magnet, and the other methods have spin only where it found one. In a bond or a structure the slab's atoms are marked (s) and the layer's (l), and z is from the slab's highest atom under the layer alone. Atoms count as bonded within 1.22 times the sum of their covalent radii plus 0.1 Å, and hollows of different stacking aren't told apart. Wavenumbers are with the slab held still, so by the reduced mass the stretch of a bond to one of its atoms is too low, by up to about half where that atom is much the lighter. The layer is held still too, so the stretch of a heavy atom's bond to one of its light atoms can be several times too low. The layer's copies are spectators, and whatever the equation names is added to them. Every structure has that same count, which stay whole on the slab but are arranged anew, and its energy is taken against the layer alone, as its own search arranged it, which needn't be the lowest way. What is added can squeeze the spectators into the rest of a small cell, which can cost more than on a wide face at this coverage. Only a metal atom that is added, bare or in a complex, may bond to spectators, and not if one of its ligands is their like. Any other bond to one counts as another species, and so as another step. Whether such a layer would form, or last at a process's temperature, isn't tested here.", "the_layer_alone_in_rev-vdW-DF2": {"copies_by_their_bonds": {"N to 3 Mo": 6, "N to 4 Mo": 2}}, "known_errors": ["Against 9 binding energies of H, O and small molecules on Ru, Rh and Ir, derived from measurements, the mean absolute error was 0.33 eV (29% of the mean size) in rev-vdW-DF2, 0.49 (43%) in r²SCAN+rVV10, 0.33 (29%) in optB88-vdW and 0.29 (25%) in RPBE. In rev-vdW-DF2, all of them were too strong. RPBE's error is mostly that of NH₃ and two alkanes, which it binds too weakly or not at all. In rev-vdW-DF2, 7 differences between them of over 0.2 eV (0.61 on average) were 25% off, and 100% had the right sign. So rev-vdW-DF2 missed our pass mark (0.2 eV and 25%, with differences under 50% off and 85% right in sign). Trends between faces are barely tested. No measured case had a halogen, a precursor or a large ligand, or was on Mo or a compound.", "In all 26 whole reactions that were checked against tabulated enthalpies (of metal halides, carbonyls and RuO₄), all four methods put the way from the gaseous precursor to the film too far uphill, by a mean 1.6 to 1.9 eV a molecule (47% to 57% of the mean size). Their spread doesn't show this error, and how it's shared among the steps is unknown.", "That check is of clean faces. Among spectators only two values were checked, water's binding among O on Ru and CO's barrier to burning among O on Rh (with 0.44 of a layer, against the measured 0.5), and the mean absolute error was 0.18 eV (20% of the mean size) in rev-vdW-DF2, 0.33 (37%) in r²SCAN+rVV10, 0.18 (21%) in optB88-vdW and 0.27 (30%) in RPBE. These are too few for a pass.", "A lower arrangement may exist. A fragment that is no step's reactant has seldom had such a start.", "Of 161 random states and tops on covered faces, a search twice as long from another seed found one lower by over 0.1 eV for 29 (18%), by 1.12 eV at most, and only a higher one for 25. It found one for 1 of the 2 that had none.", "In 14 random cases with no spin in the narrower cells, VASP's r²SCAN+rVV10 gave the saddles' heights over their two ends within 0.008 eV of this program's on average (1.0% of their mean size), and 0.04 eV at worst."], "search": "The learned potential PET-MAD relaxed 56 starts, and then 32 changes to the lowest. The starts brought the free molecule down onto the layer or into a hole in it, or took its poses from the clean face, so a lower form may lie behind a barrier. Some were set aside, as it broke up (4 starts). Another learned potential relaxed the lowest again. DFT relaxed 4 of the proposed structures.", "reaction": "MoO2(acac)2(g) → MoO2(acac)2*", "its_energy_eV": {"covered": {"rev-vdW-DF2": -5.5, "r²SCAN+rVV10": -6.15, "optB88-vdW": -5.5, "RPBE": -1.93, "range": "4.22 eV, 88% of their mean size (0.65 eV without RPBE)", "signs": "agree"}, "clean": {"rev-vdW-DF2": -6.0, "r²SCAN+rVV10": -6.67, "optB88-vdW": -5.95, "RPBE": -2.74}}, "rise_from_the_clean_face_eV": {"r²SCAN+rVV10": 0.52, "optB88-vdW": 0.46, "RPBE": 0.81, "signs": "agree"}, "entrance": "PET-MAD pressed the molecule through the layer onto the slab and lifted it off in several ways, and DFT relaxed only the highest point of the lowest one or two, with the height of its centre held and springs that keep its bonds from stretching far, which can raise it. A point whose layer then moved by over 0.8 Å is passed over, so the easiest way in may be lower. It lay 3.3 Å from the slab, and at -0.74 eV against the free molecule in rev-vdW-DF2. So no clear barrier over the gas was seen, but the potential may hide one further in. The layer moved by up to 0.4 Å in that relaxation, so a point further in may lie higher.", "in_rev-vdW-DF2": {"bonded": "Mo to 4 Mo; C to 2 Mo (×2); O to 1 Mo; O to 3 Mo (×2)", "bonded_on_the_clean_face": "Mo to 4 Mo; C to 1 Mo (×2); C to 3 Mo; H to 1 Mo; O to 1 Mo; O to 3 Mo (×2)", "bonds_to_the_slab_Å": {"Mo1–Mo(s)": [2.58, 2.95, 3.08, 3.21], "C8–Mo(s)": [2.42, 2.58], "C10–Mo(s)": [2.27, 2.69], "O15–Mo(s)": [2.04], "O30–Mo(s)": [2.04, 2.1, 2.16], "O31–Mo(s)": [2.08, 2.08, 2.12]}, "own_bonds_Å": {"C2–C6": 1.5, "Mo1–O7": 2.09, "C6–O7": 1.28, "C6–C8": 1.44, "C8–C10": 1.53, "C10–C11": 1.52, "Mo1–O15": 2.1, "C10–O15": 1.44, "C16–C20": 1.5, "Mo1–O21": 2.06, "C20–O21": 1.29, "C20–C22": 1.4, "C22–C24": 1.4, "C24–C25": 1.5, "Mo1–O29": 2.1, "C24–O29": 1.28, "Mo1–O30": 2.15, "Mo1–O31": 2.08}, "bader_charge_e": -2.56, "bader_charges_e": {"Mo1": 1.7, "C2": 0.0, "C6": 0.76, "O7": -1.11, "C8": -0.3, "C10": 0.2, "C11": 0.03, "O15": -1.05, "C16": 0.01, "C20": 0.75, "O21": -1.12, "C22": -0.05, "C24": 0.75, "C25": 0.01, "O29": -1.11, "O30": -1.1, "O31": -1.09}, "work_function_eV": {"the_layer_alone": 3.69, "with_it": 3.35}, "wavenumbers_cm-1": "47 52 58 82 88 103 116 120 125 132 155 161 174 182 193 211 220 245 250 252 276 279 302 308 369 378 403 418 423 438 451 459 487 508 522 531 538 552 578 580 633 661 677 766 769 831 903 926 931 958 972 993 1000 1006 1012 1013 1026 1052 1088 1130 1174 1261 1292 1332 1334 1338 1341 1372 1392 1408 1413 1416 1420 1424 1424 1436 1452 1508 1510 2722 2883 2911 2912 2926 2963 2988 2993 2994 2998 3030 3038 3044 3098", "to_the_nearest_spectators_Å": ["H9–N(l) 2.50", "O30–N(l) 2.83", "O31–N(l) 2.87"], "structure_Å": "Mo1 0.00 0.00 2.13; C2 3.42 -2.05 3.62; H3 4.02 -1.64 4.45; H4 2.73 -2.80 4.04; H5 4.09 -2.53 2.90; C6 2.64 -0.94 2.98; O7 1.47 -0.72 3.43; C8 3.22 -0.10 1.95; H9 4.34 -0.19 2.01; C10 2.83 1.37 1.95; C11 3.42 2.19 3.09; H12 3.02 1.83 4.06; H13 4.52 2.11 3.09; H14 3.15 3.25 2.98; O15 1.40 1.55 1.99; C16 -2.51 2.71 4.41; H17 -1.70 3.30 4.87; H18 -3.34 2.60 5.12; H19 -2.86 3.25 3.52; C20 -1.97 1.38 3.96; O21 -0.84 1.44 3.35; C22 -2.68 0.20 4.21; H23 -3.61 0.28 4.78; C24 -2.24 -1.09 3.88; C25 -3.04 -2.30 4.28; H26 -3.43 -2.77 3.36; H27 -3.88 -2.05 4.93; H28 -2.39 -3.03 4.78; O29 -1.17 -1.36 3.22; O30 -1.94 0.08 1.22; O31 0.55 -1.80 1.24; Mo(s) 1.02 1.75 -0.01; Mo(s) 2.03 -0.98 0.03; Mo(s) -1.68 1.68 -0.03; Mo(s) -0.72 -0.92 -0.17; Mo(s) 4.69 -0.89 -0.03; Mo(s) 3.78 1.69 -0.10; Mo(s) -3.45 -0.88 -0.01; Mo(s) 0.21 -3.51 0.03; N(l) 6.08 -1.82 1.24; N(l) -4.78 0.09 1.23; N(l) 1.61 -4.46 1.20"}, "doubts": ["Some of these results are doubtful; see the notes after them."], "notes_on_the_results": {"doubts": ["In rev-vdW-DF2 1 of 4 starts of MoO2(acac)2* on the clean face didn't stay as they were. The lowest of those became MoO(acac)2* + O*, 0.04 eV below the given state, which may be short-lived."]}, "run_times": ["a search for a fragment's layers with the learned potential PET-MAD (158 atoms): 1,638 s on 16 vCPUs (AMD EPYC).", "anneals by molecular dynamics, and relaxations with a learned potential, and not DFT (116 atoms): 90 s on one shared H100.", "relaxations with a learned potential, and not DFT, 2 runs (116 to 147 atoms): 1 to 2 s each on one shared H100.", "rev-vdW-DF2 relaxation of a slab in our DFT code, 8 runs (116 to 147 atoms): 128 to 3,286 s each on 16 vCPUs (AMD EPYC, Intel Xeon).", "rev-vdW-DF2 single point on a slab in our DFT code, with a search for lower electronic states, 4 runs (116 atoms): 83 to 622 s each on 16 vCPUs (AMD EPYC, Intel Xeon).", "a search for a fragment's poses with the learned potential PET-MAD (131 atoms): 2,301 s on 16 vCPUs (AMD EPYC).", "a search for a fragment's poses among spectators with the learned potential PET-MAD (147 atoms): 3,275 s on 16 vCPUs (Intel Xeon).", "r²SCAN+rVV10 single point on a slab in our DFT code, with a search for lower electronic states, 4 runs (116 to 147 atoms): 365 to 557 s each on 16 vCPUs (AMD EPYC).", "optB88-vdW single point on a slab in our DFT code, with a search for lower electronic states, 4 runs (116 to 147 atoms): 125 to 243 s each on 16 vCPUs (AMD EPYC).", "RPBE single point on a slab in our DFT code, with a search for lower electronic states, 4 runs (116 to 147 atoms): 105 to 315 s each on 16 vCPUs (AMD EPYC, Intel Xeon).", "a run of our DFT code that needed more memory, 4 runs (116 to 147 atoms): 348 to 826 s each on 16 vCPUs (AMD EPYC, Intel Xeon).", "rev-vdW-DF2 single point on a slab in our DFT code, with a search for lower electronic states, 4 runs (116 to 147 atoms): 270 to 631 s each on 32 vCPUs (AMD EPYC, Intel Xeon).", "rev-vdW-DF2 force constants of an adsorbate by finite differences in our DFT code, 6 runs (147 atoms): 1,063 to 2,305 s each on 16 vCPUs (AMD EPYC, Intel Xeon).", "rev-vdW-DF2 relaxation with a molecule's height held in our DFT code, with the learned potential PET-MAD choosing the steps, 2 runs (147 atoms): 1,268 to 1,345 s each on 16 vCPUs (Intel Xeon)."]}